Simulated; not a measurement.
{"formula": "TiAl3", "space_group": "I4/mmm", "property": "relaxed structure and ground state", "method": {"name": "BEEF-vdW", "program": "VASP 6.6.1", "in_general": "The crystal is relaxed with density functional theory in VASP, a plane-wave PAW code, using BEEF-vdW, a nonlocal van der Waals functional that was trained on molecules, solids and surfaces, with spin. DFT starts from a learned potential's guess (PET-MAD or PET-OMat) where that lies near the starting structure, and from the starting structure too where the guess goes far. A few collinear magnetic orders are tried wherever a moment survives, and the relaxation keeps the starting symmetry unless such an order lowers it. All this is at 0 K, for perfectly ordered crystals, without zero-point energy, spin–orbit coupling or a Hubbard U. VASP gives the energies, forces and stresses, and our own optimiser moves the atoms and the cell, with the stress corrected for the finite cutoff."}, "structure": {"cell": {"a": 3.839, "c": 8.599}, "sites": [["Ti", "2a", 0, 0, 0], ["Al", "2b", 0, 0, 0.5], ["Al", "4d", 0, 0.5, 0.25]], "relaxed_in": "BEEF-vdW", "starting_structure": "a calculated one from the Materials Project", "before_relaxation": {"space_group": "I4/mmm", "cell": {"a": 3.822, "c": 8.561}, "sites": [["Ti", "2a", 0, 0, 0], ["Al", "2b", 0, 0, 0.5], ["Al", "4d", 0, 0.5, 0.25]]}}, "values": {"volume_Å3_per_atom": 15.84, "density_g_per_cm3": 3.37, "formation_energy_eV_per_atom": -0.406, "band_gap_eV": 0.0, "magnetic_order": "none"}, "notes_on_the_results": {"notes": ["Relaxed TiAl₃: space group I4/mmm, 4 atoms in the primitive cell, 15.84 Å³ per atom, 3.37 g/cm³", "Neighbours: Ti has 12 Al (4 at 2.71 and 8 at 2.88 Å) [cuboctahedron]. Al1 has 4 Ti at 2.71 Å and 8 Al at 2.88 Å [cuboctahedron]. Al2 has 8 Al (4 at 2.71 and 4 at 2.88 Å) and 4 Ti at 2.88 Å [cuboctahedron]. The shortest Ti–Ti distance is 3.84 Å.", "Formation energy: −0.406 eV per atom, from hcp Ti (space group P6_3/mmc) and fcc Al (space group Fm-3m).", "Magnetism: no moments survive from a start with parallel spins.", "Band gap (BEEF-vdW): none, so it is a metal. The density of states at the Fermi level, averaged over about 0.1 eV, is 0.44 per eV per atom."]}, "run_times": {"this_calculation": ["VASP, BEEF-vdW single point (4 atoms, 75 k-points, spin-polarised, light settings): 88 s on 16 vCPUs (AMD EPYC).", "The learned potential PET-OMat, finite-difference Hessian to precondition DFT's relaxation, 2 runs (4 atoms): 8 to 11 s each on 4 vCPUs.", "VASP, BEEF-vdW relaxation, 2 runs (4 atoms, 3 steps): 54 s (288 k-points) and 2.1 min (2,025 k-points) on 16 vCPUs (AMD EPYC).", "VASP, BEEF-vdW single point with band energies (4 atoms, 800 k-points, bands at 153 k-points): 46 s on 16 vCPUs (AMD EPYC).", "Together these used 86 vCPU-minutes."]}}